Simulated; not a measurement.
{"formula": "Na8SnP4", "space_group": "Fd-3m", "property": "relaxed structure and formation energy", "method": {"name": "r²SCAN", "program": "dft", "known_error": "On compounds other than oxides and halides in our tests, it missed measured formation enthalpies by 0.06 eV per atom and volumes by 1.6% on average. Its competing phases and elements may have used any of our builds. Put on one zero, their energies agreed within 0.13 meV per atom in nine of ten, but about one magnetic run in fifty ended in another state."}, "notes": ["A learned potential took the relaxation's first steps, and DFT finished it. No distortion of lower symmetry was looked for, except any that an order of spins or orbitals brings, so the crystal may be unstable against one.", "The values with spin–orbit coupling rest on a further run, with no atom moved. All the others leave it out.", "The hull is built from a list of measured and predicted phases of these elements, in the same method. Most of those were relaxed by a learned potential and then loosely by DFT, which in a few left the potential's cell as it was.", "A label such as Na1 counts that element's sites, in the structure's order.", "The formation energy is relative to bcc Na, grey Sn and black P (measured enthalpies usually start from red P or else from white P, which lies higher).", "Our list of phases has no other structure of this formula, so none was compared."], "structure": {"origin_choice": 2, "cell": {"a": 13.6}, "sites": [["Na", "16c", 0, 0, 0], ["Na", "48f", 0.4005, 0.125, 0.125], ["Sn", "8a", 0.125, 0.125, 0.125], ["P", "32e", 0.2334, 0.2334, 0.2334]], "relaxed_in": "r²SCAN", "before_relaxation": {"source": "a guess, made by putting other elements into another crystal's structure, and relaxing or resizing it with learned potentials", "space_group": "Fd-3m", "origin_choice": 2, "cell": {"a": 13.601}, "sites": [["Na", "16c", 0, 0, 0], ["Na", "48f", 0.4003, 0.125, 0.125], ["Sn", "8a", 0.125, 0.125, 0.125], ["P", "32e", 0.2334, 0.2334, 0.2334]]}}, "values": {"formation_energy_eV_per_atom": -0.496, "energy_above_hull_meV_per_atom": 0, "cohesive_energy_eV_per_atom": 2.45, "band_gap_eV": 0.98, "gap_is_direct": false, "least_direct_gap_eV": 1.02, "density_g_per_cm3": 2.25, "volume_Å3_per_atom": 24.19, "magnetic_order": "none", "formation_energy_with_spin_orbit_eV_per_atom": -0.496, "band_gap_with_spin_orbit_eV": 0.98, "least_direct_gap_with_spin_orbit_eV": 1.01, "dimensions_of_bonding": 3, "is_polar": false, "nearest_neighbours_Å": {"Sn–P": 2.55, "Na–Sn": 2.94, "Na–P": 2.95}, "neighbours": {"Na1": "2 Sn at 2.94 Å, 6 Na at 3.16 Å and 6 P at 3.19 Å", "Na2": "4 P (2 at 2.95 and 2 at 3.08 Å) and 2 Na at 3.16 Å [NaP₄, with angles of 85, 106 and 135°]", "Sn": "4 P at 2.55 Å and 4 Na at 2.94 Å [SnP₄ tetrahedron]", "P": "1 Sn at 2.55 Å and 9 Na (3 at 2.95, 3 at 3.08 and 3 at 3.19 Å)"}, "lowest_mixture_of_other_formulas": [{"formula": "Na5SnP3", "space_group": "P2_1/c", "share_of_atoms": 0.692, "formation_energy_eV_per_atom": -0.5, "structure_is_from": "the Materials Project"}, {"formula": "Na3P", "space_group": "P6_3/mmc", "share_of_atoms": 0.308, "formation_energy_eV_per_atom": -0.469, "structure_is_from": "the Materials Project"}], "energy_above_that_mixture_meV_per_atom": -6}, "notes_on_the_results": {"notes": ["Through its 6 P, Na1 shares faces with 6 Na and 2 Sn, edges with 6 Na, and corners with 18 Na (Na–P–Na 129 to 143°). Through its 4 P, Na2 shares faces with 2 Na, edges with 4 Na and 1 Sn, and corners with 18 Na (Na–P–Na 94 to 155°) and 2 Sn. Through its 4 P, Sn shares faces with 4 Na, edges with 6 Na, and corners with 12 Na.", "The relaxed crystal is itself among the listed phases, one built by analogy with a form of Na₈SnSb₄.", "No moments survive from a start with parallel spins.", "The band gap is indirect, from a point near k = (0.33, 0.33, 0) to Γ. At their nearest, the two edges' k-points lie 0.22 Å⁻¹ apart. The least direct gap lies at Γ. Here k is in the reciprocal axes of the conventional cell.", "At its size, the gap in r²SCAN is typically 20 to 40% too narrow, by our tests, and can be under half the real one."]}, "run_times": {"relaxation_and_ground_state": ["The learned potential PET-MAD, first guess at the structure, which DFT may not use (26 atoms): 11 s on 4 vCPUs (AMD EPYC).", "r²SCAN single point, 3 runs (26 atoms): from 7 s (3×3×3 k-mesh) to 32 s (16 k-points, spin-polarised) on 4 vCPUs, summing to 48 s.", "r²SCAN relaxation (26 atoms, 3×3×3 k-mesh, 3 steps): 6 s on 16 vCPUs (AMD EPYC).", "r²SCAN single point with band energies, 2 runs (26 atoms, 4×4×4 k-mesh): 9 s (bands at 21 k-points) and 11 s (bands at 9 k-points) on 16 vCPUs.", "r²SCAN+SOC single point with band energies (26 atoms, 3×3×3 k-mesh, bands at 6 k-points): 19 s on 16 vCPUs (Intel Xeon).", "Together these used 16 vCPU-minutes."]}}